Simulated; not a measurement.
{"material": "amorphous Hf₀.₆Sc₀.₄O₁.₈ on InP", "family": "amorphous insulators on silicon, germanium and other cubic channels", "design": {"channel": "InP", "host": "Hf", "guest": "Sc", "share": 0.4, "nitrogen": 0}, "what": "one cell of amorphous Hf₀.₆Sc₀.₄O₁.₈", "formula": "Hf21Sc14O63", "method": "Quenched from the melt with the learned potential PET-MAD, which also gave the vibrations, and relaxed with its cell in r²SCAN (our DFT code). The gap with vibrations is from one snapshot, so its difference from the gap at rest is noisy. A gap is at Γ. It passes over one filled level for every 20 anions, and up to as many empty ones that are spread over fewer than ten atoms. The optical permittivity is from r²SCAN in VASP.", "check_against_measurements": {"summary": "This method failed its check, against internal photoemission from one group on 12 channels and photoemission from seven groups on silicon. Between channels, a change in the insulator's conduction edge over the channel's valence edge was 0.68 eV off (root mean square), where 0.5 was allowed and predicting no change gives 0.70. A change of insulator was 0.69 eV off for electrons, against 0.64, and 0.87 for holes, against 0.92. Without silica, both were about twice as far off as predicting no change. Against internal photoemission, the conduction edges of insulators other than silica lay 0.5 eV too low on silicon, on average, and 0.5 eV too high on germanium. Barriers for holes were 0.7 eV too high on average, and Al₂O₃'s and HfO₂'s on silicon 0.9 to 2.3 eV too high. Nine of the alloy channels weren't compared, SiGe among them. The channel's gap, which the barrier for electrons subtracts, is unchecked, as are the density, the permittivity and the bonds.", "properties": {}}, "caveats": ["By our own rule, a cell is partly crystallised if its cations' strongest Bragg peak is over half a perfect crystal's. Glassy ones have 0.15 to 0.4 of it, and some lie between.", "The hybrid's gaps of these glasses can miss those of real films by about 2 eV either way. Silica's is 9.9 eV against a measured 8.9 (Afanas'ev and Stesmans, 2000)."], "quench_ps": 13.8, "partly_crystallised": false, "density_g_cm3": 6.975, "optical_permittivity_zz": 4.083, "gap_ev": {"r2scan": 4.497, "hse06": 5.663, "dielectric_dependent_pbe0": 6.38, "dielectric_dependent_pbe0_with_vibrations": 6.226}, "cations": {"Hf": {"anions_around": 6.095, "median_bond_angstrom": 2.095}, "Sc": {"anions_around": 6.0, "median_bond_angstrom": 2.131}}, "largest_force_left_ev_angstrom": 0.042, "structure_from_learned_potential": {"lattice_angstrom": [[10.885, 0.0, 0.0], [0.0, 10.885, 0.0], [0.0, 0.0, 10.885]], "sites_fractional": [["O", 0.9409, 0.0069, 0.3854], ["Sc", 0.9468, 0.4778, 0.0244], ["O", 0.7852, 0.1972, 0.4043], ["O", 0.1773, 0.5276, 0.3611], ["Hf", 0.6418, 0.7422, 0.0259], ["Sc", 0.6013, 0.4478, 0.2259], ["O", 0.9573, 0.6038, 0.1689], ["Sc", 0.7267, 0.3223, 0.918], ["O", 0.7542, 0.4697, 0.6197], ["O", 0.3019, 0.6172, 0.7692], ["Hf", 0.6084, 0.4495, 0.5117], ["O", 0.9472, 0.5917, 0.4309], ["O", 0.0815, 0.5751, 0.9401], ["O", 0.7596, 0.7285, 0.8872], ["O", 0.6141, 0.7007, 0.6569], ["Hf", 0.0879, 0.7159, 0.0891], ["Hf", 0.6979, 0.5809, 0.7852], ["Hf", 0.6141, 0.1586, 0.4784], ["O", 0.6524, 0.0499, 0.6277], ["Hf", 0.7505, 0.0554, 0.7882], ["O", 0.5913, 0.3255, 0.374], ["O", 0.1673, 0.7584, 0.2647], ["Sc", 0.1113, 0.6803, 0.4648], ["Hf", 0.9619, 0.1843, 0.4501], ["O", 0.9744, 0.8079, 0.9755], ["O", 0.2662, 0.6185, 0.1071], ["O", 0.5451, 0.6253, 0.8962], ["O", 0.3738, 0.8483, 0.7483], ["O", 0.9036, 0.286, 0.0443], ["Sc", 0.6763, 0.8578, 0.5588], ["O", 0.6402, 0.5637, 0.372], ["O", 0.9957, 0.2545, 0.2706], ["Hf", 0.2907, 0.1744, 0.3469], ["O", 0.5545, 0.2829, 0.6056], ["O", 0.4684, 0.8017, 0.0144], ["O", 0.6003, 0.414, 0.8139], ["O", 0.2986, 0.3672, 0.702], ["O", 0.8913, 0.6389, 0.7107], ["O", 0.1729, 0.0789, 0.742], ["Sc", 0.0873, 0.9878, 0.6081], ["Hf", 0.181, 0.4578, 0.8181], ["Hf", 0.086, 0.2297, 0.0944], ["Hf", 0.9425, 0.4902, 0.6104], ["O", 0.8203, 0.2241, 0.7968], ["O", 0.0902, 0.8503, 0.7356], ["O", 0.6504, 0.2803, 0.1038], ["Sc", 0.357, 0.9235, 0.0986], ["O", 0.7789, 0.0688, 0.16], ["Hf", 0.7979, 0.926, 0.3011], ["Sc", 0.9116, 0.9682, 0.0438], ["O", 0.0658, 0.0506, 0.1216], ["O", 0.8088, 0.4846, 0.9071], ["O", 0.5943, 0.1712, 0.8801], ["O", 0.6659, 0.5895, 0.127], ["O", 0.0997, 0.4189, 0.1416], ["O", 0.1431, 0.1052, 0.4338], ["O", 0.02, 0.3831, 0.7409], ["Sc", 0.7841, 0.6434, 0.2816], ["Hf", 0.1026, 0.9391, 0.3061], ["O", 0.2277, 0.8105, 0.9825], ["O", 0.8205, 0.435, 0.2548], ["O", 0.5056, 0.0186, 0.1696], ["Hf", 0.2817, 0.4686, 0.5417], ["O", 0.2826, 0.9892, 0.2705], ["O", 0.3357, 0.0337, 0.9595], ["O", 0.7786, 0.7852, 0.4177], ["O", 0.2615, 0.2435, 0.176], ["Hf", 0.6168, 0.0949, 0.0559], ["Sc", 0.4688, 0.9346, 0.3515], ["O", 0.9633, 0.1243, 0.6224], ["O", 0.7058, 0.9665, 0.9535], ["O", 0.4435, 0.1095, 0.4218], ["O", 0.9961, 0.3645, 0.4789], ["O", 0.49, 0.8446, 0.5129], ["Sc", 0.4764, 0.2996, 0.7671], ["O", 0.4568, 0.5226, 0.5804], ["Hf", 0.3286, 0.648, 0.2866], ["O", 0.6477, 0.9862, 0.3924], ["Sc", 0.8096, 0.2552, 0.2133], ["O", 0.9661, 0.8575, 0.205], ["O", 0.4322, 0.7862, 0.2535], ["O", 0.298, 0.3275, 0.4373], ["O", 0.3315, 0.4571, 0.9451], ["O", 0.8129, 0.8973, 0.6944], ["Hf", 0.0074, 0.4537, 0.3076], ["Hf", 0.9242, 0.7951, 0.797], ["Sc", 0.0131, 0.1959, 0.7927], ["Hf", 0.2464, 0.9361, 0.837], ["O", 0.4199, 0.4899, 0.2327], ["Hf", 0.3659, 0.6551, 0.9362], ["O", 0.1162, 0.8608, 0.4756], ["O", 0.1259, 0.5529, 0.6129], ["O", 0.3088, 0.6662, 0.4832], ["O", 0.1317, 0.2904, 0.9245], ["Hf", 0.4282, 0.7181, 0.6306], ["O", 0.9316, 0.031, 0.8707], ["Sc", 0.2875, 0.4255, 0.1178], ["O", 0.7352, 0.8082, 0.1733]]}, "structure_after_r2scan": {"lattice_angstrom": [[10.712, 0.083, 0.142], [0.083, 11.2, 0.277], [0.142, 0.277, 10.695]], "sites_fractional": [["O", 0.9331, 0.0054, 0.393], ["Sc", 0.9244, 0.4846, 0.0396], ["O", 0.7835, 0.1954, 0.4055], ["O", 0.1793, 0.5253, 0.3496], ["Hf", 0.6433, 0.74, 0.03], ["Sc", 0.6111, 0.4458, 0.2285], ["O", 0.9587, 0.6097, 0.178], ["Sc", 0.7151, 0.325, 0.9088], ["O", 0.7511, 0.4632, 0.6233], ["O", 0.2994, 0.6123, 0.7602], ["Hf", 0.6058, 0.4324, 0.5212], ["O", 0.9406, 0.5819, 0.4262], ["O", 0.0505, 0.5979, 0.9236], ["O", 0.7594, 0.7297, 0.8824], ["O", 0.6063, 0.6969, 0.6534], ["Hf", 0.0814, 0.7284, 0.0978], ["Hf", 0.6935, 0.5822, 0.7837], ["Hf", 0.611, 0.1533, 0.4831], ["O", 0.669, 0.0344, 0.6313], ["Hf", 0.798, 0.0553, 0.7663], ["O", 0.5892, 0.3215, 0.3781], ["O", 0.1692, 0.7646, 0.2684], ["Sc", 0.1041, 0.6779, 0.4531], ["Hf", 0.9614, 0.179, 0.4518], ["O", 0.9653, 0.8205, 0.9821], ["O", 0.2605, 0.6269, 0.1033], ["O", 0.5438, 0.6232, 0.9092], ["O", 0.3818, 0.8172, 0.7692], ["O", 0.9122, 0.2911, 0.042], ["Sc", 0.6665, 0.8571, 0.5603], ["O", 0.6506, 0.5481, 0.3778], ["O", 0.0039, 0.2566, 0.2736], ["Hf", 0.2865, 0.1736, 0.349], ["O", 0.5505, 0.2679, 0.6151], ["O", 0.4694, 0.8048, 0.0125], ["O", 0.588, 0.4248, 0.8008], ["O", 0.287, 0.3711, 0.7004], ["O", 0.8815, 0.6285, 0.7033], ["O", 0.1744, 0.0628, 0.7141], ["Sc", 0.0502, 0.9571, 0.6215], ["Hf", 0.1778, 0.4667, 0.8184], ["Hf", 0.093, 0.2348, 0.0883], ["Hf", 0.9375, 0.4822, 0.6101], ["O", 0.8085, 0.226, 0.7958], ["O", 0.1074, 0.8312, 0.7503], ["O", 0.6569, 0.2809, 0.1076], ["Sc", 0.3574, 0.9285, 0.0923], ["O", 0.785, 0.0704, 0.1614], ["Hf", 0.7973, 0.9239, 0.2996], ["Sc", 0.9202, 0.9836, 0.0406], ["O", 0.0706, 0.0602, 0.1357], ["O", 0.7947, 0.4839, 0.9127], ["O", 0.5573, 0.2024, 0.9029], ["O", 0.6799, 0.5936, 0.1337], ["O", 0.0947, 0.423, 0.1283], ["O", 0.1373, 0.0962, 0.4324], ["O", 0.0182, 0.3852, 0.7486], ["Sc", 0.7855, 0.6466, 0.2918], ["Hf", 0.1026, 0.9442, 0.3112], ["O", 0.223, 0.8214, 0.9866], ["O", 0.8298, 0.4288, 0.2367], ["O", 0.5091, 0.0169, 0.1596], ["Hf", 0.2761, 0.4642, 0.5312], ["O", 0.2863, 0.9916, 0.2722], ["O", 0.331, 0.0326, 0.9456], ["O", 0.774, 0.7837, 0.4234], ["O", 0.2661, 0.2543, 0.1773], ["Hf", 0.6228, 0.1036, 0.05], ["Sc", 0.4664, 0.9385, 0.3478], ["O", 0.9477, 0.1204, 0.632], ["O", 0.7292, 0.9964, 0.939], ["O", 0.4427, 0.1087, 0.4204], ["O", 0.9911, 0.3558, 0.4836], ["O", 0.4794, 0.8479, 0.5171], ["Sc", 0.4623, 0.3069, 0.7787], ["O", 0.4518, 0.5172, 0.5703], ["Hf", 0.3343, 0.6544, 0.2786], ["O", 0.6463, 0.9855, 0.3963], ["Sc", 0.816, 0.2496, 0.2089], ["O", 0.9684, 0.8627, 0.2097], ["O", 0.4375, 0.791, 0.2549], ["O", 0.2831, 0.3183, 0.4413], ["O", 0.3198, 0.4684, 0.9466], ["O", 0.8755, 0.8936, 0.7], ["Hf", 0.0092, 0.4473, 0.3075], ["Hf", 0.9467, 0.7519, 0.8128], ["Sc", 0.048, 0.1993, 0.7816], ["Hf", 0.2514, 0.9333, 0.8263], ["O", 0.4276, 0.5001, 0.2299], ["Hf", 0.3644, 0.6711, 0.9267], ["O", 0.101, 0.8499, 0.4824], ["O", 0.1212, 0.5509, 0.6056], ["O", 0.3042, 0.6628, 0.4734], ["O", 0.1526, 0.2846, 0.9154], ["Hf", 0.4198, 0.7056, 0.6241], ["O", 0.9718, 0.0629, 0.8811], ["Sc", 0.286, 0.4365, 0.1259], ["O", 0.7322, 0.8128, 0.1731]]}, "run_times": ["r²SCAN and HSE06 on the channel's crystal in our DFT code (8 atoms): 28 s on 16 vCPUs (AMD EPYC).", "melt, quench and vibrations of the glass with PET-MAD, 6 runs (98 atoms): 1,134 to 1,281 s each on 4 vCPUs (Intel Xeon).", "r²SCAN relaxation of the glass in our DFT code, 6 runs (98 atoms): 154 to 332 s each on 16 vCPUs (AMD EPYC, Intel Xeon).", "levels of the glass in our DFT code, once with HSE06 and twice with dielectric-dependent PBE0, 6 runs (98 atoms): 350 to 711 s each on 16 vCPUs (AMD EPYC, Intel Xeon).", "melt and quench of the insulator on the channel with PET-MAD, 10 runs (240 atoms): 952 to 1,344 s each on 16 vCPUs (AMD EPYC, Intel Xeon).", "r²SCAN relaxation of the stack in our DFT code, 10 runs (240 atoms): 275 to 508 s each on 16 vCPUs (AMD EPYC, Intel Xeon)."]}